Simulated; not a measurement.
{"material": "ScRu on CdTe(001)", "family": "metallic compounds on III–V and II–VI semiconductors", "design": {"semiconductor": "CdTe", "face": "(001)", "contact": "ScRu"}, "name": "ScRu on CdTe(001)", "semiconductor": "CdTe", "semiconductor_face": "(001)", "contact": "ScRu", "contact_structure": "relaxed from COD 1523180", "contact_space_group": "Pm-3m", "spin": "none, so any magnetic order is left out", "terminating_element": null, "segregated_element": null, "method": "Periodic cells of alternating semiconductor and contact, each with two interfaces and its own orientation of the contact, which takes the strain. The learned potential PET-MAD chose each cell's endings and arrangement. Our DFT code then relaxed all but the semiconductor's middle in r²SCAN (PAW, 480 eV). A barrier joins r²SCAN's Fermi level to the bulk's HSE06 band edges through the electrostatic potential in that middle, with spin–orbit coupling in the valence edge. It and the interface energy are means of the cell's two interfaces. The interface energy is against the bulk semiconductor and the strained contact, whose strain energy is the learned potential's, at the chemical potentials given, and against the pure element for any added atoms. A relaxation has settled once its forces are under 0.12 eV/Å and the next step promises under 0.03 eV, or once they are under 0.35 eV/Å and two steps have gained under 0.03 eV.", "check_against_measurements": {"summary": "This method failed its comparison with measurements on such contacts. Against 47 published barriers of cleanly laid contacts on III–V crystals, nearly all pure metals and two on an antimony-covered face, it was 0.30 eV off (root mean square), and 0.19 eV too low on average. The difference between two contacts on one crystal was 0.22 eV off, which is worse than the 0.17 eV of predicting none, though the difference between two semiconductors under one metal did beat that. These compounds, the ordered alloys and interface energies are unchecked. So these values are this method's, and aren't known to be a real contact's.", "properties": {}}, "notes": ["every interface is clean and at 0 K; the search lets the outer 3 to 4 Å of each crystal mix, which for a reactive metal can take up most or all of the contact, as that may be only 11 Å thick", "the search is short and can miss the lowest arrangement, and the barriers have no image lowering or band bending", "the k-mesh is shifted to leave out the zone's centre, so states at a band's very edge aren't sampled; a negative barrier means that the Fermi level lies in the band, and its size is rough", "VASP supplied the band edges' small steps from the k-mesh to the true extrema, and the spin–orbit shift", "the comparison with measurements above has no II–VI crystal; in a separate one, electron barriers on ZnS, ZnTe and CdTe were nearly 0.4 eV too low"], "caution": "Some of these results are doubtful; see the notes after them.", "electron_barrier_eV": 0.21, "hole_barrier_eV": 1.04, "hse06_band_gap_eV": 1.24, "interface_energy_J_per_m2": -0.45, "values_are": "means over the cells", "cells_without_a_result": 0, "barrier_standard_error_eV": 0.37, "barrier_standard_error_is": "from the difference between a cell's two interfaces", "chemical_potentials_against_the_elements_eV": {"Cd": -0.57, "Te": -0.57, "Sc": -0.58, "Ru": -0.58}, "cells": [{"contact_face": "(100)", "contact_strains_percent": [2.7, 2.7], "area_angstrom2": 43.0, "formula": "Cd14Ru16Sc22Te18", "electron_barrier_eV": 0.14, "hole_barrier_eV": 1.1, "interface_energy_J_per_m2": -0.53, "rough_electron_barriers_at_the_semiconductors_upper_and_lower_faces_from_the_field_in_its_middle_eV": [0.72, -0.44], "k_mesh": [4, 4, 1], "largest_force_eV_per_angstrom": 0.089, "relaxation_settled": true, "thickest_mixed_layer_angstrom": 2.6, "contact_atoms": 38, "contact_atoms_over_3.6_angstrom_from_the_semiconductors": 23, "structure_from_the_learned_potential": {"lattice_angstrom": [[4.639, 4.639, 0.0], [-4.639, 4.639, 0.0], [0.749, 0.375, 41.113]], "species": ["Sc", "Sc", "Sc", "Sc", "Ru", "Ru", "Ru", "Ru", "Sc", "Sc", "Sc", "Sc", "Te", "Te", "Te", "Sc", "Cd", "Cd", "Te", "Te", "Cd", "Cd", "Te", "Te", "Cd", "Cd", "Te", "Te", "Cd", "Cd", "Te", "Te", "Cd", "Cd", "Te", "Te", "Cd", "Cd", "Te", "Te", "Cd", "Sc", "Te", "Te", "Cd", "Te", "Sc", "Sc", "Sc", "Sc", "Ru", "Ru", "Ru", "Ru", "Sc", "Sc", "Sc", "Sc", "Ru", "Ru", "Ru", "Ru", "Sc", "Sc", "Sc", "Sc", "Ru", "Ru", "Ru", "Ru"], "cartesian_positions_angstrom": [[-2.39, 5.73, -17.534], [-0.082, 3.422, -17.527], [2.254, 5.762, -17.482], [-0.052, 8.065, -17.48], [2.256, 3.441, -15.867], [-0.064, 5.758, -15.836], [-0.067, 1.108, -15.834], [-2.403, 3.409, -15.798], [-2.385, 5.822, -14.48], [-0.013, 3.45, -14.468], [2.297, 5.67, -14.331], [-0.189, 8.114, -14.327], [-2.398, 3.508, -12.879], [-0.058, 5.668, -12.36], [3.317, 4.512, -11.591], [1.909, 6.661, -10.502], [-3.87, 4.833, -9.718], [-1.138, 4.794, -9.723], [-0.079, 2.497, -8.293], [0.032, 6.978, -8.19], [-2.284, 2.294, -6.502], [2.219, 2.332, -6.536], [-2.32, 4.639, -4.92], [2.32, 4.639, -4.92], [4.639, 4.639, -3.28], [0.0, 4.639, -3.28], [0.0, 2.32, -1.64], [0.0, 6.959, -1.64], [2.32, 6.959, 0.0], [2.32, 2.32, 0.0], [-2.32, 4.639, 1.64], [2.32, 4.639, 1.64], [4.639, 4.639, 3.28], [0.0, 4.639, 3.28], [0.0, 2.32, 4.92], [0.0, 6.959, 4.92], [2.306, 6.936, 6.534], [2.342, 2.29, 6.564], [2.188, 4.641, 8.2], [-2.215, 4.596, 8.24], [-0.025, 0.661, 9.646], [-0.059, 4.599, 10.152], [-0.267, 7.086, 11.5], [2.098, 4.569, 11.949], [0.705, 1.656, 12.1], [-1.622, 3.72, 12.55], [0.635, 8.39, 14.213], [-1.567, 6.191, 14.207], [2.97, 6.043, 14.335], [0.732, 3.829, 14.376], [0.707, 1.466, 15.606], [-1.646, 3.815, 15.657], [0.685, 6.134, 15.757], [3.039, 3.781, 15.771], [0.707, 8.453, 17.347], [-1.642, 6.103, 17.346], [3.024, 6.136, 17.393], [0.673, 3.788, 17.407], [3.009, 3.797, 18.905], [0.687, 6.12, 18.912], [0.689, 1.476, 18.893], [-1.636, 3.799, 18.902], [-1.632, 6.122, 20.473], [0.688, 3.802, 20.493], [0.682, 8.434, 20.489], [3.001, 6.116, 20.502], [3.008, 3.802, 22.074], [0.684, 6.12, 22.081], [0.68, 1.472, 22.067], [-1.64, 3.796, 22.077]]}, "structure_relaxed_in_r2scan": {"lattice_angstrom": [[4.639, 4.639, 0.0], [-4.639, 4.639, 0.0], [0.724, 0.417, 40.997]], "species": ["Sc", "Sc", "Sc", "Sc", "Ru", "Ru", "Ru", "Ru", "Sc", "Sc", "Sc", "Sc", "Te", "Te", "Te", "Sc", "Cd", "Cd", "Te", "Te", "Cd", "Cd", "Te", "Te", "Cd", "Cd", "Te", "Te", "Cd", "Cd", "Te", "Te", "Cd", "Cd", "Te", "Te", "Cd", "Cd", "Te", "Te", "Cd", "Sc", "Te", "Te", "Cd", "Te", "Sc", "Sc", "Sc", "Sc", "Ru", "Ru", "Ru", "Ru", "Sc", "Sc", "Sc", "Sc", "Ru", "Ru", "Ru", "Ru", "Sc", "Sc", "Sc", "Sc", "Ru", "Ru", "Ru", "Ru"], "cartesian_positions_angstrom": [[-2.402, 5.726, -17.478], [-0.106, 3.431, -17.469], [2.221, 5.764, -17.424], [-0.066, 8.052, -17.426], [2.236, 3.44, -15.845], [-0.077, 5.755, -15.784], [-0.09, 1.107, -15.821], [-2.418, 3.408, -15.748], [-2.425, 5.834, -14.49], [-0.013, 3.423, -14.473], [2.298, 5.656, -14.336], [-0.205, 8.128, -14.343], [-2.394, 3.517, -12.884], [-0.129, 5.711, -12.48], [3.214, 4.484, -11.541], [1.748, 6.689, -10.634], [-3.936, 4.854, -9.719], [-1.187, 4.784, -9.752], [-0.007, 2.524, -8.272], [0.056, 6.948, -8.194], [-2.244, 2.29, -6.54], [2.265, 2.331, -6.538], [-2.32, 4.639, -4.92], [2.32, 4.639, -4.92], [4.639, 4.639, -3.28], [0.0, 4.639, -3.28], [0.0, 2.32, -1.64], [0.0, 6.959, -1.64], [2.32, 6.959, 0.0], [2.32, 2.32, 0.0], [-2.32, 4.639, 1.64], [2.32, 4.639, 1.64], [4.639, 4.639, 3.28], [0.0, 4.639, 3.28], [0.0, 2.32, 4.92], [0.0, 6.959, 4.92], [2.284, 6.846, 6.589], [2.355, 2.252, 6.569], [2.367, 4.532, 8.233], [-2.071, 4.542, 8.155], [0.185, 0.473, 9.729], [0.106, 4.373, 10.039], [0.289, 6.91, 10.61], [2.673, 3.992, 12.622], [0.517, 1.665, 12.211], [-1.712, 3.941, 12.493], [0.528, 8.524, 14.291], [-1.751, 6.244, 14.346], [2.809, 6.275, 14.4], [0.491, 3.964, 14.453], [0.561, 1.565, 15.684], [-1.787, 3.921, 15.756], [0.547, 6.253, 15.782], [2.879, 3.906, 15.728], [0.584, 8.537, 17.365], [-1.749, 6.202, 17.379], [2.928, 6.2, 17.4], [0.59, 3.857, 17.419], [2.932, 3.863, 18.906], [0.616, 6.177, 18.943], [0.609, 1.539, 18.916], [-1.713, 3.865, 18.909], [-1.687, 6.159, 20.457], [0.622, 3.849, 20.472], [0.637, 8.474, 20.467], [2.94, 6.174, 20.478], [2.962, 3.843, 21.984], [0.632, 6.16, 22.037], [0.626, 1.514, 21.998], [-1.686, 3.84, 22.041]]}}, {"contact_face": "(100)", "contact_strains_percent": [-3.1, -3.1], "area_angstrom2": 86.1, "formula": "Cd28Ru36Sc45Te35", "electron_barrier_eV": 0.27, "hole_barrier_eV": 0.97, "interface_energy_J_per_m2": -0.36, "rough_electron_barriers_at_the_semiconductors_upper_and_lower_faces_from_the_field_in_its_middle_eV": [0.74, -0.19], "k_mesh": [4, 4, 1], "largest_force_eV_per_angstrom": 0.059, "relaxation_settled": true, "thickest_mixed_layer_angstrom": 0.0, "contact_atoms": 81, "contact_atoms_over_3.6_angstrom_from_the_semiconductors": 57, "structure_from_the_learned_potential": {"lattice_angstrom": [[9.278, 0.0, 0.0], [0.0, 9.278, 0.0], [0.568, 3.117, 40.587]], "species": ["Sc", "Sc", "Sc", "Sc", "Sc", "Sc", "Sc", "Sc", "Sc", "Ru", "Ru", "Ru", "Ru", "Ru", "Ru", "Ru", "Ru", "Ru", "Sc", "Sc", "Sc", "Sc", "Sc", "Sc", "Sc", "Sc", "Sc", "Te", "Te", "Te", "Te", "Te", "Te", "Cd", "Cd", "Cd", "Cd", "Te", "Te", "Te", "Te", "Cd", "Cd", "Cd", "Cd", "Te", "Te", "Te", "Te", "Cd", "Cd", "Cd", "Cd", "Te", "Te", "Te", "Te", "Cd", "Cd", "Cd", "Cd", "Te", "Te", "Te", "Te", "Cd", "Cd", "Cd", "Cd", "Te", "Te", "Te", "Te", "Cd", "Cd", "Cd", "Cd", "Te", "Te", "Te", "Te", "Cd", "Cd", "Te", "Cd", "Cd", "Te", "Te", "Te", "Te", "Sc", "Sc", "Sc", "Sc", "Sc", "Sc", "Sc", "Sc", "Sc", "Ru", "Ru", "Ru", "Ru", "Ru", "Ru", "Ru", "Ru", "Ru", "Sc", "Sc", "Sc", "Sc", "Sc", "Sc", "Sc", "Sc", "Sc", "Ru", "Ru", "Ru", "Ru", "Ru", "Ru", "Ru", "Ru", "Ru", "Sc", "Sc", "Sc", "Sc", "Sc", "Sc", "Sc", "Sc", "Sc", "Ru", "Ru", "Ru", "Ru", "Ru", "Ru", "Ru", "Ru", "Ru"], "cartesian_positions_angstrom": [[2.32, 2.309, -17.426], [8.499, 5.403, -17.412], [5.421, 8.499, -17.408], [2.314, 5.406, -17.385], [8.509, 2.311, -17.389], [2.326, 8.495, -17.391], [5.412, 2.309, -17.386], [5.408, 5.409, -17.379], [8.511, 8.493, -17.386], [3.883, 3.869, -15.734], [6.999, 0.797, -15.725], [6.914, 3.826, -15.728], [0.753, 0.75, -15.736], [3.864, 6.932, -15.717], [0.769, 6.966, -15.725], [0.744, 3.851, -15.713], [3.89, 0.769, -15.712], [6.954, 6.952, -15.703], [2.314, 2.313, -14.302], [8.433, 5.376, -14.246], [5.465, 8.534, -14.237], [2.279, 5.407, -14.151], [2.344, 8.495, -14.15], [8.474, 2.317, -14.097], [8.498, 8.497, -14.097], [5.432, 2.313, -14.095], [5.399, 5.414, -14.094], [1.04, 0.965, -12.198], [0.564, 6.669, -12.198], [3.589, 3.664, -12.194], [4.059, 7.239, -12.184], [7.175, 4.179, -11.855], [6.738, 0.444, -11.849], [9.014, 4.995, -9.82], [4.901, 8.918, -9.817], [8.894, 0.337, -9.801], [5.015, 4.299, -9.804], [9.271, 2.63, -8.205], [4.65, 2.011, -8.206], [9.232, 7.284, -8.188], [4.701, 6.634, -8.184], [6.963, 2.319, -6.534], [6.972, 6.958, -6.488], [2.324, 2.321, -6.551], [2.33, 6.959, -6.554], [6.959, 4.639, -4.92], [6.959, 9.278, -4.92], [2.32, 4.639, -4.92], [2.32, 9.278, -4.92], [0.0, 0.0, -3.28], [0.0, 4.639, -3.28], [4.639, 0.0, -3.28], [4.639, 4.639, -3.28], [0.0, 2.32, -1.64], [0.0, 6.959, -1.64], [4.639, 2.32, -1.64], [4.639, 6.959, -1.64], [2.32, 6.959, 0.0], [2.32, 2.32, 0.0], [6.959, 6.959, 0.0], [6.959, 2.32, 0.0], [2.32, 9.278, 1.64], [2.32, 4.639, 1.64], [6.959, 9.278, 1.64], [6.959, 4.639, 1.64], [4.639, 4.639, 3.28], [4.639, 0.0, 3.28], [9.278, 4.639, 3.28], [9.278, 0.0, 3.28], [4.639, 6.959, 4.92], [4.639, 2.32, 4.92], [9.278, 6.959, 4.92], [9.278, 2.32, 4.92], [6.961, 2.315, 6.558], [7.006, 6.955, 6.58], [2.326, 2.32, 6.58], [2.32, 6.959, 6.555], [1.956, 4.656, 8.129], [1.95, 9.26, 8.126], [7.079, 4.607, 8.273], [7.076, 0.029, 8.276], [4.452, 9.19, 9.189], [4.458, 4.701, 9.194], [4.674, 2.305, 10.904], [7.653, 0.844, 11.012], [7.664, 3.811, 11.012], [4.191, 6.963, 11.341], [7.816, 6.962, 11.437], [1.366, 0.538, 11.698], [1.372, 4.116, 11.7], [3.013, 2.325, 13.372], [9.057, 2.329, 13.454], [6.032, 2.329, 13.454], [5.968, 8.488, 13.464], [5.976, 5.448, 13.469], [2.926, 8.447, 13.583], [2.933, 5.482, 13.585], [9.046, 8.465, 13.592], [9.053, 5.47, 13.597], [1.37, 3.864, 14.991], [1.368, 0.789, 14.992], [4.471, 3.883, 15.005], [4.469, 0.769, 15.007], [7.525, 0.766, 15.007], [7.528, 3.889, 15.013], [1.356, 6.966, 15.113], [7.491, 6.967, 15.125], [4.489, 6.967, 15.132], [2.905, 2.329, 16.654], [9.097, 2.329, 16.67], [5.998, 2.33, 16.693], [5.99, 8.531, 16.742], [5.99, 5.407, 16.742], [2.897, 8.529, 16.75], [9.087, 8.529, 16.748], [2.898, 5.409, 16.749], [9.088, 5.409, 16.751], [7.532, 6.969, 18.344], [7.539, 3.867, 18.315], [7.538, 0.792, 18.313], [4.443, 6.969, 18.354], [4.443, 3.865, 18.314], [4.442, 0.793, 18.324], [1.348, 6.969, 18.337], [1.352, 3.863, 18.308], [1.352, 0.795, 18.309], [5.985, 5.421, 19.964], [5.988, 2.333, 19.949], [5.986, 8.523, 19.966], [2.894, 5.424, 19.957], [2.898, 2.333, 19.941], [2.891, 8.518, 19.964], [9.079, 5.425, 19.96], [9.077, 2.331, 19.942], [9.077, 8.519, 19.957], [7.523, 6.97, 21.588], [7.535, 3.878, 21.587], [7.529, 0.789, 21.591], [4.438, 6.976, 21.591], [4.438, 3.874, 21.589], [4.434, 0.786, 21.591], [1.341, 6.973, 21.594], [1.343, 3.871, 21.567], [1.346, 0.79, 21.572]]}, "structure_relaxed_in_r2scan": {"lattice_angstrom": [[9.278, 0.0, 0.0], [0.0, 9.278, 0.0], [0.582, 3.113, 40.634]], "species": ["Sc", "Sc", "Sc", "Sc", "Sc", "Sc", "Sc", "Sc", "Sc", "Ru", "Ru", "Ru", "Ru", "Ru", "Ru", "Ru", "Ru", "Ru", "Sc", "Sc", "Sc", "Sc", "Sc", "Sc", "Sc", "Sc", "Sc", "Te", "Te", "Te", "Te", "Te", "Te", "Cd", "Cd", "Cd", "Cd", "Te", "Te", "Te", "Te", "Cd", "Cd", "Cd", "Cd", "Te", "Te", "Te", "Te", "Cd", "Cd", "Cd", "Cd", "Te", "Te", "Te", "Te", "Cd", "Cd", "Cd", "Cd", "Te", "Te", "Te", "Te", "Cd", "Cd", "Cd", "Cd", "Te", "Te", "Te", "Te", "Cd", "Cd", "Cd", "Cd", "Te", "Te", "Te", "Te", "Cd", "Cd", "Te", "Cd", "Cd", "Te", "Te", "Te", "Te", "Sc", "Sc", "Sc", "Sc", "Sc", "Sc", "Sc", "Sc", "Sc", "Ru", "Ru", "Ru", "Ru", "Ru", "Ru", "Ru", "Ru", "Ru", "Sc", "Sc", "Sc", "Sc", "Sc", "Sc", "Sc", "Sc", "Sc", "Ru", "Ru", "Ru", "Ru", "Ru", "Ru", "Ru", "Ru", "Ru", "Sc", "Sc", "Sc", "Sc", "Sc", "Sc", "Sc", "Sc", "Sc", "Ru", "Ru", "Ru", "Ru", "Ru", "Ru", "Ru", "Ru", "Ru"], "cartesian_positions_angstrom": [[2.312, 2.307, -17.433], [8.482, 5.397, -17.415], [5.427, 8.503, -17.418], [2.301, 5.405, -17.384], [8.497, 2.306, -17.382], [2.325, 8.491, -17.386], [5.409, 2.315, -17.378], [5.395, 5.411, -17.378], [8.515, 8.49, -17.384], [3.883, 3.876, -15.744], [6.999, 0.801, -15.724], [6.902, 3.825, -15.725], [0.747, 0.746, -15.738], [3.861, 6.936, -15.735], [0.763, 6.959, -15.733], [0.73, 3.848, -15.736], [3.895, 0.771, -15.73], [6.95, 6.953, -15.723], [2.316, 2.316, -14.327], [8.41, 5.371, -14.248], [5.479, 8.526, -14.243], [2.264, 5.384, -14.163], [2.371, 8.509, -14.154], [8.478, 2.348, -14.078], [8.485, 8.493, -14.09], [5.418, 2.288, -14.076], [5.406, 5.422, -14.077], [1.062, 0.997, -12.193], [0.568, 6.693, -12.218], [3.563, 3.636, -12.176], [4.065, 7.231, -12.172], [7.181, 4.202, -11.81], [6.732, 0.437, -11.82], [9.068, 4.974, -9.86], [4.835, 8.947, -9.858], [8.902, 0.295, -9.842], [5.007, 4.352, -9.836], [9.278, 2.594, -8.219], [4.643, 2.043, -8.219], [9.251, 7.249, -8.192], [4.688, 6.671, -8.177], [6.961, 2.319, -6.556], [6.973, 6.959, -6.509], [2.322, 2.319, -6.564], [2.329, 6.959, -6.551], [6.959, 4.639, -4.92], [6.959, 9.278, -4.92], [2.32, 4.639, -4.92], [2.32, 9.278, -4.92], [0.0, 0.0, -3.28], [0.0, 4.639, -3.28], [4.639, 0.0, -3.28], [4.639, 4.639, -3.28], [0.0, 2.32, -1.64], [0.0, 6.959, -1.64], [4.639, 2.32, -1.64], [4.639, 6.959, -1.64], [2.32, 6.959, 0.0], [2.32, 2.32, 0.0], [6.959, 6.959, 0.0], [6.959, 2.32, 0.0], [2.32, 9.278, 1.64], [2.32, 4.639, 1.64], [6.959, 9.278, 1.64], [6.959, 4.639, 1.64], [4.639, 4.639, 3.28], [4.639, 0.0, 3.28], [9.278, 4.639, 3.28], [9.278, 0.0, 3.28], [4.639, 6.959, 4.92], [4.639, 2.32, 4.92], [9.278, 6.959, 4.92], [9.278, 2.32, 4.92], [6.953, 2.318, 6.568], [6.995, 6.959, 6.576], [2.33, 2.317, 6.597], [2.324, 6.956, 6.564], [1.966, 4.658, 8.135], [1.961, 9.254, 8.131], [7.094, 4.621, 8.244], [7.091, 0.018, 8.246], [4.472, 9.196, 9.194], [4.479, 4.713, 9.198], [4.642, 2.314, 10.895], [7.634, 0.848, 11.025], [7.642, 3.812, 11.024], [4.171, 6.96, 11.335], [7.806, 6.967, 11.441], [1.37, 0.515, 11.68], [1.376, 4.14, 11.688], [3.018, 2.326, 13.344], [9.047, 2.328, 13.416], [6.029, 2.332, 13.436], [5.961, 8.51, 13.457], [5.969, 5.429, 13.46], [2.916, 8.443, 13.588], [2.929, 5.487, 13.588], [9.047, 8.462, 13.598], [9.055, 5.48, 13.603], [1.36, 3.865, 15.006], [1.357, 0.793, 15.009], [4.471, 3.882, 15.002], [4.467, 0.772, 15.008], [7.52, 0.78, 15.028], [7.524, 3.88, 15.029], [1.351, 6.97, 15.136], [7.486, 6.97, 15.121], [4.478, 6.971, 15.133], [2.911, 2.326, 16.643], [9.092, 2.328, 16.66], [5.995, 2.329, 16.687], [5.986, 8.526, 16.729], [5.986, 5.412, 16.727], [2.891, 8.532, 16.75], [9.073, 8.528, 16.742], [2.897, 5.403, 16.744], [9.077, 5.41, 16.742], [7.529, 6.967, 18.356], [7.537, 3.869, 18.328], [7.534, 0.791, 18.329], [4.438, 6.971, 18.371], [4.447, 3.866, 18.334], [4.446, 0.789, 18.346], [1.348, 6.967, 18.356], [1.355, 3.861, 18.318], [1.353, 0.795, 18.324], [5.99, 5.42, 19.983], [5.994, 2.331, 19.966], [5.988, 8.52, 19.986], [2.895, 5.418, 19.976], [2.903, 2.327, 19.961], [2.889, 8.519, 19.988], [9.082, 5.418, 19.975], [9.087, 2.327, 19.957], [9.08, 8.514, 19.974], [7.527, 6.965, 21.61], [7.546, 3.878, 21.604], [7.54, 0.786, 21.598], [4.444, 6.974, 21.616], [4.448, 3.876, 21.608], [4.443, 0.788, 21.616], [1.342, 6.965, 21.606], [1.348, 3.866, 21.593], [1.351, 0.786, 21.598]]}}], "notes_on_the_results": {"notes": ["in cells 1 and 2 the two interfaces together are rich in the semiconductor's anions, as the search could choose among a face's endings and add atoms; a real contact with fewer to draw on could have another barrier", "the chemical potentials given are in the middle of the range that the two crystals allow; the search could add or remove atoms at those, as if from a reservoir, and the interface energy includes what that gained; had the two crystals been their only source, with pure elements left over, the same cells would give about 0.5 J/m², or less if those elements reacted in turn", "at electron barriers under 0.12 eV the Fermi level is inside r²SCAN's own conduction band, whose electrons may hold the barrier up", "in 1 of its 2 cells the two crystals have mixed, so the interface isn't abrupt: the barrier there is that of the mixed layer found, and not of the contact's own crystal and face, and the interface energy includes the heat of that reaction, as far as this thin cell and short search let it go", "the calculated gap is 0.2 to 0.4 eV narrower than the measured one"]}, "run_times": ["structure search with the learned potential PET-MAD, 4 runs (70 to 144 atoms): 566 to 1,008 s each on 16 vCPUs (AMD EPYC).", "r²SCAN relaxation in our DFT code, 2 runs (70 to 144 atoms): 87 to 232 s each on 16 vCPUs (AMD EPYC).", "r²SCAN single point in our DFT code (70 atoms): 206 s on 16 vCPUs (AMD EPYC).", "r²SCAN single point in our DFT code (144 atoms): 236 s on 60 vCPUs (AMD EPYC)."]}